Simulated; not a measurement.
{"step": "BHOC(CH3)(CHC(CH3)(O))* → acac* + BH*", "abbreviations": {"acac": "acetylacetonate, C5H7O2"}, "face": "Cu(111)", "about": "Part of a network of reactions for the thermal atomic layer deposition of Cu on itself. The slab was cut from the crystal at rev-vdW-DF2's lattice (a = 3.608 Å), and is 6.2 Å thick, with its lowest 50% of atoms held. In rev-vdW-DF2's tests of this slab with Cl, CO and an adatom, a finer k-mesh than the energies' moved an energy of adsorption by up to 0.02 eV (1.4%), a wider cell (where the site was the same) by 0.03 eV (2.2%), and more held layers by 0.04 eV (3.0%), where the percentages are of those energies' mean size.", "method": "Plane-wave PAW DFT in our DFT code. rev-vdW-DF2 made the structures and vibrations, from starts that learned potentials proposed, and r²SCAN+rVV10, optB88-vdW and RPBE are single points on those structures. optB88-vdW is close kin to rev-vdW-DF2, so their agreement shows little, and RPBE has no dispersion, so it binds large fragments too weakly. A star marks what is adsorbed. Each fragment is alone in its cell on a clean face, where a film that grows is crowded and rough. Energies are electronic, with no zero-point energy unless they say so. The slab is Cu64, with its lowest 32 atoms held, in a cell of 0.90 nm² by 25 Å, with a dipole correction. Its k-mesh is 2×2 shifted for structures and 4×4 shifted for energies, which are extrapolated from a Gaussian smearing of 0.2 eV. Each energy had a search for lower electronic states. rev-vdW-DF2's also tested for a magnet, and the other methods have spin only where it found one. Wavenumbers are with the slab held still, so by the reduced mass the stretch of a bond to one of its atoms is too low, by up to about half where that atom is much the lighter. Reactants and products are each at their lowest found, and apart, from runs that aren't among those timed here. Atoms count as bonded within 1.22 times the sum of their covalent radii plus 0.1 Å, and hollows of different stacking aren't told apart.", "search": "The learned potential PET-MAD began 18 scans and 40 guesses with the bonds half made, and refined the lowest, which it also tried at 24 other places. Another learned potential climbed from 32 copies of the lowest tops. DFT tried 4 of the lowest paths, and a lower one may exist. Moves between sites and conformers are taken to be faster than the step. One calculator jumped between all these structures, which is the likely cause of any warning on its trajectory's energy.", "known_errors": ["Against 15 barriers of small molecules on Ru, Rh, Ir and NiAl, derived from measurements (three are those of functionals that match molecular beams, one of them RPBE), the mean absolute error was 0.41 eV (46% of the mean size) in rev-vdW-DF2, 0.50 (55%) in r²SCAN+rVV10, 0.35 (39%) in optB88-vdW and 0.16 (18%) in RPBE. On average rev-vdW-DF2 put the 7 from the gas 0.56 eV (77%) too low, the 5 splittings on the surface 0.29 eV (31%) too low and the 3 recombinations 0.28 eV (22%) too high. In rev-vdW-DF2, 29 differences between them of over 0.2 eV (0.87 on average) were 58% off, and 86% had the right sign. So rev-vdW-DF2 missed our pass mark (0.2 eV and 25%, with differences under 50% off and 85% right in sign). RPBE met it. Trends between faces are barely tested. No measured case had a halogen, a precursor or a large ligand, or was on Mo or a silicide.", "A random 162 steps were searched again on PET-MAD alone, about three times as hard and from another seed. In rev-vdW-DF2 its top was over 0.1 eV lower (about 14% of a typical barrier) in 24, and that much higher in 11. Only 10 of the lower ones were converged saddles that lead to the products, and those were at most 0.5 eV lower.", "As a test of the program alone, VASP made r²SCAN+rVV10 single points on the same structures for 1099 steps of smaller fragments without spin. Its barriers differed from our DFT code's by a mean 0.004 eV (0.6% of their mean size), and by at most 0.03."], "outcome": "The top is a saddle that was converged on DFT's forces, with a negative curvature along its mode. DFT relaxations from its two sides gave the structures before and after it. Those could stop at 0.05 eV/Å, so either may be a shelf and no true minimum.", "top_above_the_reactants_eV": {"rev-vdW-DF2": 1.1, "r²SCAN+rVV10": 1.04, "optB88-vdW": 1.06, "RPBE": 1.01, "range": "0.09 eV, 9% of their mean size (0.06 eV without RPBE)"}, "reaction_energy_eV": {"rev-vdW-DF2": 0.8, "r²SCAN+rVV10": 0.66, "optB88-vdW": 0.77, "RPBE": 0.67, "range": "0.14 eV, 19% of their mean size (0.14 eV without RPBE)", "signs": "agree"}, "rates": {"about": "By transition-state theory, at kT/h over the highest in free energy of the top and the two sides, with no tunnelling, diffusion or count of equivalent paths. Where two fragments meet, a constant is per site, and is to be multiplied by both coverages. The adsorbate's atoms vibrate harmonically on a rigid slab, with imaginary modes and those under 50 cm⁻¹ raised to that, which understates the entropy of what is loosely bound.", "°C": [200, 300, 400], "forward": {"rev-vdW-DF2_zero_point_change_to_the_top_eV": -0.02, "rev-vdW-DF2_prefactor_over_the_top_at_300_°C_per_s": "6.2e+12", "log10_rate_constant_per_s": {"rev-vdW-DF2": [1.3, 3.4, 4.8], "r²SCAN+rVV10": [1.9, 3.8, 5.2], "optB88-vdW": [1.7, 3.7, 5.1], "RPBE": [2.3, 4.2, 5.5], "range": [1.0, 0.8, 0.7], "range_without_RPBE": [0.6, 0.4, 0.4]}}, "backward": {"rev-vdW-DF2_zero_point_change_to_the_top_eV": 0.0, "rev-vdW-DF2_prefactor_over_the_top_at_300_°C_per_s": "3.8e+12", "log10_rate_constant_per_s": {"rev-vdW-DF2": [9.5, 10.0, 10.4], "r²SCAN+rVV10": [8.5, 9.2, 9.7], "optB88-vdW": [9.5, 10.0, 10.4], "RPBE": [9.1, 9.7, 10.1], "range": [1.0, 0.8, 0.7], "range_without_RPBE": [1.0, 0.8, 0.7]}}}, "in_rev-vdW-DF2": {"apart": {"BHOC(CH3)(CHC(CH3)(O))*": "B to 3 Cu; H to 1 Cu", "BH*": "B to 3 Cu", "acac*": "O to 2 Cu (×2)"}, "along_the_path": {"before": {"eV_against_the_top_on_the_structures_mesh": -0.91, "parting_B1–O3_Å": 1.43, "bonded": "B to 3 Cu; O to 1 Cu"}, "top": {"eV_against_the_top_on_the_structures_mesh": 0.0, "parting_B1–O3_Å": 2.19, "bonded": "B to 3 Cu; O to 1 Cu; O to 3 Cu"}, "after": {"eV_against_the_top_on_the_structures_mesh": -0.36, "parting_B1–O3_Å": 4.37, "bonded": "B to 3 Cu; O to 2 Cu; O to 3 Cu"}}, "at_the_top": {"bonds_to_the_slab_Å": {"B1–Cu(s)": [2.0, 2.04, 2.2], "O3–Cu(s)": [2.14], "O16–Cu(s)": [2.15, 2.17, 2.2]}, "own_bonds_Å": {"B1–H2": 1.2, "O3–C4": 1.28, "C4–C5": 1.5, "C4–C9": 1.41, "C9–C11": 1.4, "C11–C12": 1.5, "C11–O16": 1.3}, "bader_charge_e": -0.64, "bader_charges_e": {"B1": 0.65, "O3": -1.13, "C4": 0.77, "C5": 0.01, "C9": -0.04, "C11": 0.7, "C12": 0.01, "O16": -1.16}, "work_function_eV": {"clean": 5.02, "with_it": 3.83}, "d_band_centre_of_the_bonded_atoms_when_clean_eV": -2.44, "largest_move_of_a_slab_atom_Å": 0.09, "wavenumbers_cm-1": "245i 34 46 63 88 124 133 149 150 170 189 219 295 359 399 478 498 509 528 624 627 756 784 909 919 996 1000 1008 1010 1177 1236 1322 1341 1343 1406 1411 1421 1426 1475 1519 2565 2908 2949 2968 3003 3043 3047 3101", "structure_Å": "B1 0.00 0.00 1.47; H2 0.03 -0.36 2.61; O3 -0.50 2.06 2.04; C4 -0.56 2.56 3.22; C5 0.28 1.90 4.28; H6 -0.15 0.91 4.53; H7 1.29 1.73 3.90; H8 0.32 2.50 5.20; C9 -1.36 3.67 3.58; H10 -1.28 4.00 4.61; C11 -2.28 4.36 2.79; C12 -3.07 5.50 3.37; H13 -4.15 5.32 3.21; H14 -2.83 6.42 2.81; H15 -2.87 5.66 4.44; O16 -2.52 4.11 1.54; Cu(s) -0.03 -1.70 0.07; Cu(s) -1.34 0.39 -0.01; Cu(s) 1.29 0.47 0.01; Cu(s) 0.01 2.68 0.06; Cu(s) -3.89 4.93 0.03; Cu(s) -2.60 2.59 0.01; Cu(s) -1.24 4.93 -0.01"}}, "run_times": ["a search for a fragment's poses with the learned potential PET-MAD (80 atoms): 648 s on 16 vCPUs (AMD EPYC).", "a search for a step's saddles with the learned potential PET-MAD (80 atoms): 667 s on 16 vCPUs (AMD EPYC).", "rev-vdW-DF2 search for a saddle and its ends in our DFT code, with the learned potential PET-MAD choosing the steps, 2 runs (80 atoms): 557 to 1,864 s each on 16 vCPUs (AMD EPYC, Intel Xeon).", "rev-vdW-DF2 relaxation of a slab in our DFT code (64 atoms): 33 s on 16 vCPUs (AMD EPYC).", "rev-vdW-DF2 single point on a slab in our DFT code, with a search for lower electronic states, 3 runs (64 to 80 atoms): 22 to 358 s each on 16 vCPUs (AMD EPYC).", "r²SCAN+rVV10 single point on a slab in our DFT code, with a search for lower electronic states, 2 runs (64 to 80 atoms): 210 to 241 s each on 16 vCPUs (AMD EPYC).", "optB88-vdW single point on a slab in our DFT code, with a search for lower electronic states, 2 runs (64 to 80 atoms): 73 to 89 s each on 16 vCPUs (Intel Xeon).", "RPBE single point on a slab in our DFT code, with a search for lower electronic states, 2 runs (64 to 80 atoms): 50 to 125 s each on 16 vCPUs (AMD EPYC, Intel Xeon).", "searches for saddles and their ends with a learned potential, and not DFT (80 atoms): 26 s on one shared H100.", "rev-vdW-DF2 force constants of an adsorbate by finite differences in our DFT code, 3 runs (80 atoms): 465 to 851 s each on 16 vCPUs (AMD EPYC, Intel Xeon)."]}